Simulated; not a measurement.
{"formula": "Mo8Mn", "space_group": "I4/mmm", "property": "magnetic moments under pressure", "method": {"name": "r²SCAN, from cells of slightly less and more volume with the shape and atoms relaxed, at 0 K", "program": "dft", "known_error": "In our tests of r²SCAN on three strongly magnetic metals, the net moment's fall with pressure was within 12% of the measured one in two of them, but three times too small in YFe₂, and in 29 crystals whose d ln m/d ln V was 1 or more, another meta-GGA found no magnetic order in half, and typically differed by a factor of two in the rest."}, "notes": ["The remaining notes are on the crystal's structure and ground state.", "r²SCAN can give a metal moments that are too large, or that the real one lacks, and can choose the wrong order."], "values": {"log_moment_slope_with_log_volume": 2.35, "hydrostatic_bulk_modulus_GPa": 239}, "structure": {"cell": {"a": 9.4, "c": 3.142}, "sites": [["Mo", "8h", 0.3324, 0.3324, 0], ["Mo", "8i", 0.3304, 0, 0], ["Mn", "2a", 0, 0, 0]], "relaxed_in": "r²SCAN", "starting_structure": "a guess, made by putting other elements into a known structure and scaling its cell"}, "ground_state": {"method": "r²SCAN", "program": "dft", "energy_above_hull_meV_per_atom": 47, "magnetic_order": "antiferromagnetic"}, "notes_on_the_results": {"notes": ["With 2% less and more volume (steps of 0.02 in ln V), and the shape and atoms relaxed, in the same magnetic order, the pressure changes by +4.98 and −4.57 GPa, which is a bulk modulus of 239 GPa. Each 1% of volume changes a by 0.35% and c by 0.31%.", "The integral of the spin density's size, which is 0.62 μB per atom, changes by −4.60% when squeezed and by +4.78% when stretched, so d ln m/d ln V is 2.35."]}, "run_times": {"this_property": ["r²SCAN relaxation in a fixed cell, 5 runs (18 atoms, 324 k-points, spin-polarised): from 20 s (1 step) to 45 s (2 steps) on 16 vCPUs, summing to 2.5 min."]}}